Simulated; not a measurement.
{"formula": "Y6AgAl2", "space_group": "Immm", "property": "orbital make-up of the electronic states", "method": {"name": "r²SCAN, with Löwdin's projections of the states", "program": "our DFT code", "known_error": "In our tests on 61 crystals, our DFT code and VASP agreed within 0.05 eV on a centre and 1 point on a share nine times in ten, but another choice of orbitals often changes a share by 10 to 60% of itself, and typically moves a centre by 0.1 eV, or by 0.3 for an early metal's d and 0.7 for a metal's p."}, "notes": ["Our DFT code projects the states on free atoms' orbitals, made orthogonal by Löwdin's method, and our own script averages over energy, so counts and shares are approximate.", "A shell's centre is the mean energy of the middle 80% of its filled states, over all its element's atoms, and its marks are the means around their 10% and 90% points. Its count includes its share of the bonds, so a formally empty shell has one too.", "Energies are from the Fermi level, and states are counted down to −12 eV, or −17 for Y 4d and Al 3p. A shell may have gaps between its marks, so its centre is a mean and needn't be a level. Weight in a distant band can pull a mark far out, and the centre too.", "Densities of states are of both spins, and are converged to about 5%, except beside narrow peaks and in dips. Those at the Fermi level are averaged over about 0.1 eV, so beside a steep edge they take in its tail.", "The rest of the states lies in shells that aren't named, such as most elements' outer s, or in no orbital, as between the atoms. Most metals' empty p shells aren't projected on, so their neighbours' counts and shares take in part of that weight.", "The d shell of Y is wide enough to take in part of the neighbours' states, so its weight in the filled states and at the Fermi level can be too high."], "caution": "The crystal's structure or ground state is in some doubt; see the notes after the results.", "values": {"filled_shells": {"Y 4d": {"electrons_per_atom": 2.0, "centre_eV": -1.13, "lower_mark_eV": -3.6, "upper_mark_eV": -0.2}, "Ag 4d": {"electrons_per_atom": 9.7, "centre_eV": -4.86, "lower_mark_eV": -5.0, "upper_mark_eV": -4.6}, "Al 3p": {"electrons_per_atom": 2.6, "centre_eV": -1.61, "lower_mark_eV": -4.0, "upper_mark_eV": -0.3}}, "states_at_the_fermi_level_per_eV_per_atom": 0.6, "mean_states_per_eV_per_atom_in_ranges_from_the_fermi_level": {"−1.5 to 0 eV": 0.96, "−0.3 to 0 eV": 0.86, "0 to 0.3 eV": 0.78, "0 to 1.5 eV": 1.0}, "shares_at_the_fermi_level_percent": {"Y 4d": 71, "Al 3p": 14, "Ag 4d": 1, "the rest": 13}, "states_at_the_fermi_level_per_eV_per_atom_of_its_element": {"Y 4d": 0.64, "Ag 4d": 0.067, "Al 3p": 0.39}}, "structure": {"cell": {"a": 9.688, "b": 9.941, "c": 10.425}, "sites": [["Y", "8l", 0, 0.2932, 0.3244], ["Y", "8m", 0.1946, 0, 0.2527], ["Y", "8n", 0.1772, 0.268, 0], ["Ag", "2a", 0, 0, 0], ["Ag", "2c", 0.5, 0.5, 0], ["Al", "4e", 0.3587, 0, 0], ["Al", "4j", 0.5, 0, 0.3774]], "relaxed_in": "r²SCAN", "starting_structure": "a calculated one from the Alexandria database"}, "ground_state": {"method": "r²SCAN", "program": "our DFT code", "energy_above_hull_meV_per_atom": 41, "magnetic_order": "ferromagnetic", "kind_of_order_is_decided_in_this_method": false}, "notes_on_the_results": {"notes": ["Within 1.5 eV of the Fermi level the density of states, per eV and atom and averaged over about 0.1 eV, is highest (1.50) at −0.45 eV. It stays above half of that from −0.97 to −0.12 eV. Within 1.5 eV of the Fermi level it is lowest (0.60) at −0.05 eV.", "The remaining notes are on the crystal's structure and ground state.", "The magnetic order is undecided, since the lowest states are too close to rank with confidence. DFT often gives a metal weak moments that the real one lacks, so this one's may not be real."]}, "run_times": {"this_property": ["Our DFT code, r²SCAN single point with density of states (18 atoms, 5×5×5 k-mesh, 10×10×10 k-mesh for the density of states, spin-polarised): 2.0 min on 16 vCPUs (AMD EPYC)."]}}